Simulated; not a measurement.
{"formula": "LaAgZnAs2", "space_group": "P3m1", "property": "refractive index and optical absorption", "method": {"name": "r²SCAN by independent particles, moved to HSE06's gap, without excitons, local fields, phonons or spin–orbit coupling", "program": "dft", "known_error": "In our tests on 54 crystals with direct gaps over 1.2 eV, it missed the refractive index measured below the gap by 3% on average, while Abbe numbers were about a quarter too high, and absorption near the edge was often only half the measured."}, "notes": ["r²SCAN misplaces the f levels of La, so the transitions from or to them are unreliable.", "The onsets share the error of HSE06's gap. In our tests on 80 compounds of Cu or Ag, HSE06 missed the measured gap by 0.35 eV on average, and was usually too narrow."], "caution": "Some of these results are doubtful; see the notes after them.", "structure": {"cell": {"a": 4.334, "c": 7.013}, "sites": [["La", "1a", 0, 0, 0], ["Ag", "1b", "1/3", "2/3", 0.3516], ["Zn", "1c", "2/3", "1/3", 0.6082], ["As", "1b", "1/3", "2/3", 0.7359], ["As", "1c", "2/3", "1/3", 0.2401]], "relaxed_in": "r²SCAN", "starting_structure": "a calculated one from the Materials Project"}, "values": {"refractive_index_at_long_wavelengths": 3.93, "electronic_permittivity": 15.5, "refractive_index_at_589_nm": 4.7, "refractive_index_at_589_nm_by_polarisation": {"across c": 4.66, "along c": 4.79}, "birefringence_at_long_wavelengths": 0.099, "birefringence_at_589_nm": 0.131, "abbe_number": null, "onset_of_direct_absorption_at_1_per_μm_eV": 0.88, "onset_above_band_gap_eV": 0.09, "onset_of_direct_absorption_at_10_per_μm_eV": 1.65, "direct_absorption_at_589_nm_per_μm": 45, "efficiency_of_an_ideal_solar_cell_0.5_μm_thick_by_direct_absorption_percent": 23.9}, "ground_state": {"method": "r²SCAN", "program": "dft", "energy_above_hull_meV_per_atom": 23, "magnetic_order": "none"}, "notes_on_the_results": {"notes": ["Every transition is moved up by 0.23 eV, which makes the least direct gap 0.79 eV, as in HSE06. That is also its band gap.", "The transition across r²SCAN's least direct gap, at Γ, is allowed: its Kane energy 2|p|²/m is 2.16 eV, as a mean over polarisations (3.2 across c and 0.00 along c). That is summed over the 2 transitions within about 0.03 eV of the lowest.", "Some polarisation reaches 1 per μm at 0.83 eV, and at 1.12 eV all of them do, a spread of 0.29 eV. By axis, it is first reached at 0.83 eV across c and 1.12 eV along c.", "Up to 8 eV, the mean ε₂, smoothed, has a peak of 19 at 2.2 eV.", "Light of 589 nm lies above the direct gap, so the index there is the real part of a complex one, which we haven't tested and which can change fast with the wavelength. The mean index doesn't rise from 656 nm to 486, where it is 5.20 and 3.65, so it has no Abbe number.", "Sunlight (AM1.5G) offers 55.2 mA/cm² above the band gap of 0.79 eV, of which a film 500 nm thick on a mirror, with no reflection at its front, absorbs 51.5. With only the radiative loss of a perfect absorber with that gap, a film's efficiency would be 23.9%.", "Spin–orbit coupling, which is left out, narrows the band gap by 0.06 eV, and may move the onsets by as much.", "The remaining notes are on the crystal's structure and ground state.", "At its size, the gap in r²SCAN is typically 20 to 40% too narrow, by our tests, and can be under half the real one."]}, "run_times": {"this_property": ["HSE06 single point (5 atoms, 144 k-points): 13 s on 16 vCPUs (AMD EPYC).", "r²SCAN single point with independent-particle optics, 2 runs (5 atoms, 320 k-points): 16 s (1 k-point for the optics, 21 empty bands) and 8.3 min (34 empty bands) on 4 vCPUs (AMD EPYC).", "Together these used 38 vCPU-minutes."]}}